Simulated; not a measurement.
{"formula": "NiCo2AsO6", "space_group": "R3", "property": "altermagnetism and spin splitting", "method": {"name": "r²SCAN+U (U = 2.4 eV on Ni and 2.3 eV on Co)", "program": "dft", "known_error": "Its classing of a given order agreed with a second analysis for all 137 antiferromagnets in our tests, so it is as sure as the calculated order and structure."}, "notes": ["The remaining notes are on the crystal's structure and ground state.", "In our tests on oxides, the gap in r²SCAN with a U missed measured ones by 0.5 eV on average, and was about as often too wide as too narrow.", "r²SCAN+U can choose the wrong magnetic order, or give one to a crystal that really has none."], "structure": {"cell": {"a": 4.903, "c": 13.697}, "sites": [["Ni", "3a", 0, 0, 0], ["Co", "3a", 0, 0, 0.1985], ["Co", "3a", 0, 0, 0.721], ["As", "3a", 0, 0, 0.5173], ["O", "9b", 0.006, 0.375, 0.7815], ["O", "9b", 0.0401, 0.6813, 0.2666]], "relaxed_in": "r²SCAN+U (U = 2.4 eV on Ni and 2.3 eV on Co)", "starting_structure": "a calculated one from the Alexandria database"}, "values": {"is_altermagnet": false, "largest_spin_moment_within_a_sphere_μB": 2.56}, "ground_state": {"method": "r²SCAN+U", "program": "dft", "energy_above_hull_meV_per_atom": 41, "magnetic_order": "antiferromagnetic"}, "notes_on_the_results": {"notes": ["In the calculated order, spins are parallel out to 2.93 Å, and opposed in all of the Co2–Ni pairs at 3.82 Å and in none of the Co2–Co2 pairs at 4.90 Å. An element's sites are numbered as they come in the structure. The real crystal's pattern can be another.", "It isn't an altermagnet, since a translation takes one spin's atoms to the other's, which makes the two spins' bands the same at every k-point. None of the orders that were searched is one."]}}